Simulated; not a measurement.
{"formula": "Zr4AuC2", "space_group": "Cmcm", "property": "orbital make-up of the electronic states", "method": {"name": "r²SCAN, with Löwdin's projections of the states", "program": "our DFT code", "known_error": "In our tests on 61 crystals, our DFT code and VASP agreed within 0.05 eV on a centre and 1 point on a share nine times in ten, but another choice of orbitals often changes a share by 10 to 60% of itself, and typically moves a centre by 0.1 eV, or by 0.3 for an early metal's d and 0.7 for a metal's p."}, "notes": ["Our DFT code projects the states on free atoms' orbitals, made orthogonal by Löwdin's method, and our own script averages over energy, so counts and shares are approximate.", "A shell's centre is the mean energy of the middle 80% of its filled states, over all its element's atoms, and its marks are the means around their 10% and 90% points. Its count includes its share of the bonds, so a formally empty shell has one too.", "Energies are from the Fermi level, and states are counted down to −12 eV, or −17 for Zr 4d and C 2p. A shell may have gaps between its marks, so its centre is a mean and needn't be a level. Weight in a distant band can pull a mark far out, and the centre too.", "Densities of states are of both spins, and are converged to about 5%, except beside narrow peaks and in dips. Those at the Fermi level are averaged over about 0.1 eV, so beside a steep edge they take in its tail.", "The rest of the states lies in shells that aren't named, such as most elements' outer s, or in no orbital, as between the atoms. Most metals' empty p shells aren't projected on, so their neighbours' counts and shares take in part of that weight.", "These states are calculated without spin–orbit coupling, which would split Au 5d."], "values": {"filled_shells": {"Zr 4d": {"electrons_per_atom": 2.9, "centre_eV": -2.33, "lower_mark_eV": null, "upper_mark_eV": -0.4}, "Au 5d": {"electrons_per_atom": 9.4, "centre_eV": -5.49, "lower_mark_eV": -5.9, "upper_mark_eV": -4.6}, "C 2p": {"electrons_per_atom": 3.3, "centre_eV": -2.84, "lower_mark_eV": -4.1, "upper_mark_eV": -1.8}}, "states_at_the_fermi_level_per_eV_per_atom": 0.55, "mean_states_per_eV_per_atom_in_ranges_from_the_fermi_level": {"−1.5 to 0 eV": 0.65, "−0.3 to 0 eV": 0.56, "0 to 0.3 eV": 0.46, "0 to 1.5 eV": 0.45}, "shares_at_the_fermi_level_percent": {"Zr 4d": 77, "C 2p": 6, "Au 5d": 4, "the rest": 13}, "states_at_the_fermi_level_per_eV_per_atom_of_its_element": {"Zr 4d": 0.73, "Au 5d": 0.16, "C 2p": 0.12}}, "structure": {"cell": {"a": 3.411, "b": 11.42, "c": 12.07}, "sites": [["Zr", "4a", 0, 0, 0], ["Zr", "4c", 0, 0.4223, 0.25], ["Zr", "8f", 0, 0.2625, 0.6059], ["Au", "4c", 0, 0.1098, 0.25], ["C", "8f", 0, 0.364, 0.059]], "relaxed_in": "r²SCAN", "starting_structure": "a calculated one from the Alexandria database"}, "ground_state": {"method": "r²SCAN", "program": "our DFT code", "energy_above_hull_meV_per_atom": 38, "magnetic_order": "none"}, "notes_on_the_results": {"notes": ["Part of Zr 4d lies far down, among the s bands, which pull its lower mark down to −6.9 eV, so that isn't given as a value.", "Within 1.5 eV of the Fermi level the density of states, per eV and atom and averaged over about 0.1 eV, is highest (0.92) at −0.70 eV. It stays above half of that from −1.33 to +0.13 eV. Within 1.5 eV of the Fermi level it is lowest (0.18) at the lower end of that range."]}, "run_times": {"this_property": ["Our DFT code, r²SCAN single point with density of states (14 atoms, 363 k-points, 2,400-point k-mesh for the density of states): 55 s on 16 vCPUs (AMD EPYC)."]}}